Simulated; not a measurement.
{"formula": "Bi6Ti3TeO18", "space_group": "P1", "property": "point defect", "of": {"defect": "O vacancy", "site": ["O", "1a", 0.3886, 0.0427, 0.9122]}, "method": {"name": "HSE06 supercell at one k-point, with the atoms held where r²SCAN left them after a search in PBEsol, and corrected for its size", "program": "VASP 6.6.1, with our DFT code for the band gap and the permittivities, and pydefect 0.10.1 for the correction", "known_error": "Seven anion vacancies' levels were 0.5 eV from measured ones on average."}, "notes": ["In such a compound of Bi and Ti, HSE06's gap may be too wide as well as too narrow, and the levels' depths err with it."], "caution": "Some of these results are doubtful; see the notes after them.", "structure": {"cell": {"a": 5.355, "b": 5.39, "c": 13.001, "alpha": 90.06, "beta": 101.88, "gamma": 90.17}, "sites": [["Bi", "1a", 0, 0, 0], ["Bi", "1a", 0.069, 0.4882, 0.2043], ["Bi", "1a", 0.2771, 0.4822, 0.6084], ["Bi", "1a", 0.4698, 0.5054, 0.0008], ["Bi", "1a", 0.6044, -0.0001, 0.2019], ["Bi", "1a", 0.7654, 0.0079, 0.6141], ["Ti", "1a", 0.1909, 0.0474, 0.4177], ["Ti", "1a", 0.3586, 0.0377, 0.7761], ["Ti", "1a", 0.8703, 0.5439, 0.7802], ["Te", "1a", 0.6909, 0.5577, 0.4242], ["O", "1a", 0.0495, 0.0741, 0.2794], ["O", "1a", 0.0679, 0.281, 0.7287], ["O", "1a", 0.1135, 0.7778, 0.7322], ["O", "1a", 0.2752, 0.2644, 0.098], ["O", "1a", 0.287, 0.7645, 0.0971], ["O", "1a", 0.3372, 0.0809, 0.5824], ["O", "1a", 0.3895, 0.3635, 0.4119], ["O", "1a", 0.3886, 0.0427, 0.9122], ["O", "1a", 0.4837, 0.8557, 0.4077], ["O", "1a", 0.5686, 0.3401, 0.7514], ["O", "1a", 0.6441, 0.84, 0.7543], ["O", "1a", 0.6802, 0.5479, 0.2782], ["O", "1a", 0.6973, 0.5858, 0.5755], ["O", "1a", 0.7744, 0.2676, 0.0978], ["O", "1a", 0.7858, 0.7655, 0.0991], ["O", "1a", 0.9228, 0.287, 0.4628], ["O", "1a", 0.9734, 0.5407, 0.9157], ["O", "1a", 0.9861, 0.7785, 0.452]], "relaxed_in": "r²SCAN", "starting_structure": "a guess, made by putting other elements into another crystal's structure, and relaxing or resizing it with learned potentials"}, "values": {"host_band_gap_eV": 3.75, "stable_charges": [2, 0], "further_charges_may_be_stable": true, "transition_levels": [{"charges": "+2/0", "above_valence_band_eV": 3.2, "below_conduction_band_eV": 0.54}]}, "ground_state": {"method": "r²SCAN", "program": "our DFT code", "energy_above_hull_meV_per_atom": 0, "magnetic_order": "none"}, "notes_on_the_results": {"notes": ["Charges from +2 to 0 were calculated, in a supercell of 112 atoms whose images lie 10.8 Å apart. There, at one mean-value k-point, away from Γ, VASP relaxed seven defect structures with PBEsol, and then, with r²SCAN, the best at each charge that the defect held. A relaxation stops, often at its first step in the second functional, once it is predicted to gain under 4 meV more in the first or 8 meV in the second, and that gain is counted. One that runs out of steps may have up to 50 meV left. The size correction (after Kumagai and Oba) uses a static permittivity of 50 to 73 by axis. Of three sites it is on the one that is lowest at a charge of +2, by 0.52 and 0.64 eV in PBEsol. Its other charges were started only there, and on another site its levels may differ. Of the 18 sites that O has, only three were calculated.", "VASP then ran HSE06 on four of the defect's structures and on the perfect cell, with the atoms held. Those are the states that were stable in r²SCAN or might become so, and the hybrid hasn't tested any other charge. The valence-band top is the perfect cell's highest level, moved by r²SCAN's step from its k-point to the true top, and the gap of 3.7 eV is HSE06's by our DFT code. These values leave out spin–orbit coupling, which narrows the ground state's gap by 0.03 eV.", "As the Fermi level rises through the gap, the defect's charge goes from +2 to 0. (+2/0) lies 3.20 eV above the valence-band top and 0.54 eV below the conduction-band bottom. It takes more than one electron at once (negative U), and there the charge +1 lies 0.16 eV higher. No negative state was found to be stable in the gap.", "Counting from the valence-band top, the study from r²SCAN's energies, in the same gap, has (+2/0) at 3.22 eV.", "At a charge of +2, its nearest Ti (at first 1.74 Å away) moves about 0.6 Å outwards. At a charge of 0, its nearest Ti (at first 1.74 Å away) moves about 0.3 Å outwards.", "No run was made at a negative charge, since the search stops where PBEsol shows no level of the defect's own for more electrons, so such a state isn't ruled out.", "The remaining notes are on the crystal's structure and ground state.", "Without spin–orbit coupling, a wide gap in r²SCAN of an oxide of Bi is typically within about 10% of the measured edge of absorption."]}, "run_times": {"this_property": ["Our DFT code, r²SCAN single point (28 atoms, 30 k-points): 14 s on 16 vCPUs (AMD EPYC).", "Our DFT code, HSE06 single point with band energies (28 atoms, 30 k-points, bands at 5 k-points): 8.2 min on 16 vCPUs (AMD EPYC).", "Our DFT code, r²SCAN single point with band energies (28 atoms, 60 k-points, bands at 4 k-points): 24 s on 16 vCPUs (AMD EPYC).", "Our DFT code, r²SCAN DFPT Γ-point phonons, permittivity and Born charges with their ground state (28 atoms, 40 k-points, further k-points of its own for the field's response): 3.9 min on 16 vCPUs (AMD EPYC).", "Our DFT code, r²SCAN DFPT Γ-point phonons with their ground state (28 atoms, 168 k-points): 23 min on 16 vCPUs (AMD EPYC).", "pydefect, finite-size charge corrections, 14 runs: 2 to 6 s each on 4 vCPUs, summing to 36 s.", "Its runs, timed or not, include those on the perfect crystal, and the semilocal search for the defect's structures."]}}